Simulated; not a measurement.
{"formula": "LaAg3Ti4O12", "space_group": "Im-3", "property": "magnetic ordering temperature, exchange couplings and magnons", "method": {"name": "r²SCAN linear response, with a classical Monte Carlo", "program": "The DFT code and UppASD 6.0.2"}, "notes": ["These values belong to the calculated collinear order, which may well not be the real one, and another order would have others.", "The spins are turned slightly, with all the electrons free to relax, and the energy is mapped on E = −Σ J e·e over pairs of unit vectors, so a positive J favours parallel spins.", "The Curie–Weiss temperature is much rougher than an ordering temperature, and can have the wrong sign where couplings compete.", "A coupling's neighbours are the number of such pairs that an atom of its first site has, on average.", "The remaining notes are on the crystal's structure and ground state.", "Without a U, r²SCAN can turn an insulating oxide or halide with moments into a metal.", "r²SCAN can give a metal moments that are too large, or that the real one lacks, and can choose the wrong order."], "caution": "Some of these results are doubtful; see the notes after them.", "values": {"curie_temperature_K": 75, "mean_field_temperature_K": 89, "curie_weiss_temperature_K": 89, "model_keeps_the_order": true, "magnon_bandwidth_meV": 96, "mean_spins_with_what_they_induce_μB": {"Ag": 0.67}, "chief_couplings": [{"pair": "Ag–Ag", "distance_Å": 3.82, "neighbours": 4, "J_meV": 0.16}, {"pair": "Ag–Ag", "distance_Å": 5.41, "neighbours": 8, "J_meV": 0.86}, {"pair": "Ag–Ag", "distance_Å": 6.62, "neighbours": 8, "J_meV": 1.35}, {"pair": "Ag–Ag", "distance_Å": 7.65, "neighbours": 2, "J_meV": 3.18}, {"pair": "Ag–Ag", "distance_Å": 7.65, "neighbours": 4, "J_meV": 0.04}, {"pair": "Ag–Ag", "distance_Å": 10.82, "neighbours": 4, "J_meV": -0.15}, {"pair": "Ag–Ag", "distance_Å": 10.82, "neighbours": 4, "J_meV": -0.1}, {"pair": "Ag–Ag", "distance_Å": 10.82, "neighbours": 4, "J_meV": 0.09}, {"pair": "Ag–Ag", "distance_Å": 12.68, "neighbours": 16, "J_meV": -0.05}, {"pair": "Ag–Ag", "distance_Å": 12.68, "neighbours": 8, "J_meV": 0.0}]}, "structure": {"cell": {"a": 7.649}, "sites": [["Ag", "6b", 0, 0.5, 0.5], ["La", "2a", 0, 0, 0], ["Ti", "8c", 0.25, 0.25, 0.25], ["O", "24g", 0, 0.1962, 0.2833]], "relaxed_in": "r²SCAN", "starting_structure": "a calculated one from the Open Quantum Materials Database"}, "ground_state": {"method": "r²SCAN", "program": "dft", "energy_above_hull_meV_per_atom": 22, "magnetic_order": "ferromagnetic"}, "notes_on_the_results": {"notes": ["An oxide or a halide without a gap is often a false metal, whose couplings can be far from the real crystal's.", "In this calculation it is a metal. Divalent silver is like divalent copper, for which KCuF₃ came out over four times too warm, and it has hardly been tested here.", "All of one atom's couplings add up to: Ag +23.0 meV. The model fades them out between 12 and 24 Å, and each sum is of the faded ones, though the chief couplings are given whole.", "In the model this order is stable against every small turn, so no spiral, canting or other order lies lower.", "Moments this small change their size as they turn, which the model leaves out, so the temperatures may be wrong by a factor of two or more.", "The magnons are from linear spin-wave theory without anisotropy, and the stiffness D of ħω = Dq² is 371 meV Å². That is an exchange stiffness A of 1.3 pJ/m. But the long waves depend too much on distant couplings for that to be given as a value. The higher magnons would be broadened by the electrons' spin flips. The model holds these small moments at a fixed size, so its magnons may be far off.", "The response is on a k-mesh of 512 points, with a smearing of 0.1 eV.", "A metal's distant couplings converge slowly. In our test on 142 metals of up to 16 atoms, by the force theorem, a k-mesh 1.5 times as fine, with the couplings faded out by 36 Å, changed the mean-field temperature by a median 1%. It changed those stiffnesses and magnon speeds that we would give as values by a median 3%, and one in ten by over 14%, and it reversed the order's stability against small turns in 9 of the metals.", "The remaining notes are on the crystal's structure and ground state.", "The ground state's Fermi level lies about 0.4 eV below a gap of about 0.8 eV, with 2 holes between them for every 20 atoms."]}, "run_times": {"this_property": ["r²SCAN single point (20 atoms, 4×4×4 k-mesh, spin-polarised, light settings): 11 s on 4 vCPUs (AMD EPYC).", "r²SCAN single point with exchange couplings (20 atoms, 8×8×8 k-mesh, spin-polarised): 4.8 min on 8 vCPUs (Intel Xeon).", "UppASD, classical Heisenberg Monte Carlo temperature scan with the model's ground state and spin waves (3 spins and 1,149 couplings per cell, supercells of some thousands of spins): 3.4 min on 2 vCPUs (AMD EPYC).", "Together these used 46 vCPU-minutes."]}}